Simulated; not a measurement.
{"formula": "RbAuPaTe3", "space_group": "Cmcm", "property": "magnetic ground state among collinear orders", "method": {"name": "r²SCAN+rVV10", "program": "dft", "known_error": "On compounds of Ce, Yb and the actinides in our tests, it told rightly whether a magnet has a net moment or is an antiferromagnet in 29 of 41, and gave moments to 30 of 43 that have no magnetic order. Its competing phases and elements may have used any of our builds. Put on one zero, their energies agreed within 0.13 meV per atom in nine of ten, but about one magnetic run in fifty ended in another state."}, "notes": ["The moments are spins alone, and a site's is that within a sphere whose radius is about 0.4 of its atom's shortest bond.", "The values with spin–orbit coupling rest on a further run, with no atom moved and the spins started along c. All the others leave it out.", "Few compounds of Pa have been made, so a missing competing phase is likelier than usual.", "A partly filled 5f shell has several states in r²SCAN, and a calculation can end in one that is up to 0.1 eV per atom above the lowest, with another gap and another ranking of the magnetic orders.", "The moments on protactinium are the spins alone, without the orbital moment, which opposes the spin and is usually as large or larger. The real moments on protactinium, and their order, may be quite different, or they may vanish.", "With moments on an open 5f shell, the gap in r²SCAN+rVV10 was typically one to two thirds of HSE06's in our tests, both without spin–orbit coupling, which may narrow them.", "With spin–orbit coupling a gap in r²SCAN+rVV10 is usually too narrow, so it needn't be nearer the real one than the gap without."], "caution": "Some of these results are doubtful; see the notes after them.", "values": {"magnetic_order": "antiferromagnetic", "kind_of_order_is_decided_in_this_method": true, "net_moment_μB_per_formula_unit": 0.0, "site_moments_μB": {"Pa": [1.08, -1.08]}, "with_spin_orbit": {"sizes_of_spin_moments_μB": {"Pa": 0.98}}, "without_it_on_the_same_k_points": {"sizes_of_spin_moments_μB": {"Pa": 1.08}}, "list_of_orders_from_another_structure_or_filling": [{"order": "the ground state's order (spins opposed in all of the Pa–Pa pairs at 4.34 Å, all at 5.70 Å and half at 8.37 Å)", "energy_meV_per_magnetic_atom": -41}, {"order": "spins opposed in all of the Pa–Pa pairs at 4.34 Å, half at 5.70 Å and half at 8.37 Å", "energy_meV_per_magnetic_atom": -39}, {"order": "spins opposed in all of the Pa–Pa pairs at 4.34 Å, none at 5.70 Å and half at 8.37 Å", "energy_meV_per_magnetic_atom": -38}, {"order": "parallel spins", "energy_meV_per_magnetic_atom": 0}]}, "structure": {"cell": {"a": 4.435, "b": 15.92, "c": 11.471}, "sites": [["Rb", "4c", 0, 0.2469, 0.25], ["Au", "4c", 0, 0.5367, 0.25], ["Pa", "4a", 0, 0, 0], ["Te", "4c", 0, 0.9285, 0.25], ["Te", "8f", 0, 0.3676, 0.5501]], "relaxed_in": "r²SCAN+rVV10", "starting_structure": "a guess, made by putting other elements into another crystal's structure, and relaxing or resizing it with learned potentials"}, "ground_state": {"method": "r²SCAN+rVV10", "program": "dft", "energy_above_hull_meV_per_atom": 0}, "notes_on_the_results": {"notes": ["By their coarse meshes of k-points, the list's energies can be several meV off.", "Spins are opposed in all of the Pa–Pa pairs at 4.43 Å and in all at 5.74 Å. The spins form alternating (112) layers, 3.4 Å apart.", "This is the lowest state found from ten collinear starts. The list's distances and energies, per Pa, are from rougher runs with fewer k-points, on the structure to which parallel spins first relaxed. With the two compared states relaxed and with the full k-points, this state lies 4.7 meV per Pa below parallel spins. The list leaves out further states, from +0.2 up. In the list, the state at 0 is a metal.", "Parallel spins gain 58 meV per Pa by a distortion that changes the crystal's symmetry, to which an opposed order led, and the comparison allows for that. Much of that gain may come from another filling of the f orbitals, and not from the atoms' moves.", "The list is from before parallel spins gained 58 meV per Pa, so its differences hold much of that gain, and aren't couplings of the spins.", "The ground state's band edges weren't searched for again with spin–orbit coupling, so its gap with that may be too wide."]}}